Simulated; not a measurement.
{"step": "Al(CH3)2Cl* + TaCl5* → Al(CH3)2Cl2* + TaCl4*", "face": "Al₃Ta(110)", "about": "Part of a network of reactions for the thermal atomic layer deposition of Al3Ta on itself. The slab was cut from the crystal at rev-vdW-DF2's lattice (a = 3.846, c = 8.550 Å), and is 8.1 Å thick, with its lowest 57% of atoms held and Al outermost. In rev-vdW-DF2 it had the lowest surface energy of 23 endings of 9 low-index faces that aren't polar, each in its smallest cell, at chemical potentials midway between those of the film's equilibria with its two neighbouring solids. In rev-vdW-DF2's tests of this slab with Cl, CO and an adatom, a finer k-mesh than the energies' moved an energy of adsorption by up to 0.01 eV (0.7%), a wider cell (where the site was the same) by 0.01 eV (0.6%), and more held layers by 0.04 eV (2.3%), where the percentages are of those energies' mean size.", "method": "Plane-wave PAW DFT in our DFT code. rev-vdW-DF2 made the structures and vibrations, from starts that learned potentials proposed, and r²SCAN+rVV10, optB88-vdW and RPBE are single points on those structures. optB88-vdW is close kin to rev-vdW-DF2, so their agreement shows little, and RPBE has no dispersion, so it binds large fragments too weakly. A star marks what is adsorbed. Each fragment is alone in its cell on a clean face, where a film that grows is crowded and rough. Energies are electronic, with no zero-point energy unless they say so. The slab is Al88Ta24, with its lowest 64 atoms held, in a cell of 1.86 nm² by 25 Å, with a dipole correction. Its k-mesh is 2×2 shifted for structures and 3×3 shifted for energies, which are extrapolated from a Gaussian smearing of 0.2 eV. Each energy had a search for lower electronic states. rev-vdW-DF2's also tested for a magnet, and the other methods have spin only where it found one. Wavenumbers are with the slab held still, so by the reduced mass the stretch of a bond to one of its atoms is too low, by up to about half where that atom is much the lighter. Reactants and products are each at their lowest found, and apart, from runs that aren't among those timed here. For a metal complex that any cycle doses, a whole silane, H2, O2, O3 and N2O, that is only among the forms in which it lands from the gas. Atoms count as bonded within 1.22 times the sum of their covalent radii plus 0.1 Å, and hollows of different stacking aren't told apart.", "search": "The learned potential PET-MAD began 18 scans and 40 guesses with the bonds half made, and refined the lowest, which it also tried at 24 other places. Another learned potential climbed from 32 copies of the lowest tops. DFT tried 2 of the lowest paths, and a lower one may exist. Moves between sites and conformers are taken to be faster than the step. One calculator jumped between all these structures, which is the likely cause of any warning on its trajectory's energy.", "known_errors": ["Against 15 barriers of small molecules on Ru, Rh, Ir and NiAl, derived from measurements (three are those of functionals that match molecular beams, one of them RPBE), the mean absolute error was 0.41 eV (46% of the mean size) in rev-vdW-DF2, 0.50 (55%) in r²SCAN+rVV10, 0.35 (39%) in optB88-vdW and 0.16 (18%) in RPBE. On average rev-vdW-DF2 put the 7 from the gas 0.56 eV (77%) too low, the 5 splittings on the surface 0.29 eV (31%) too low and the 3 recombinations 0.28 eV (22%) too high. In rev-vdW-DF2, 29 differences between them of over 0.2 eV (0.87 on average) were 58% off, and 86% had the right sign. So rev-vdW-DF2 missed our pass mark (0.2 eV and 25%, with differences under 50% off and 85% right in sign). RPBE met it. Trends between faces are barely tested. No measured case had a halogen, a precursor or a large ligand, or was on Mo or a silicide.", "In all 26 whole reactions that were checked against tabulated enthalpies (of metal halides, carbonyls and RuO₄), all four methods put the way from the gaseous precursor to the film too far uphill, by a mean 1.6 to 1.9 eV a molecule (47% to 57% of the mean size). Their spread doesn't show this error, and how it's shared among the steps is unknown.", "A random 162 steps were searched again on PET-MAD alone, about three times as hard and from another seed. In rev-vdW-DF2 its top was over 0.1 eV lower (about 14% of a typical barrier) in 24, and that much higher in 11. Only 10 of the lower ones were converged saddles that lead to the products, and those were at most 0.5 eV lower.", "As a test of the program alone, VASP made r²SCAN+rVV10 single points on the same structures for 1099 steps of smaller fragments without spin. Its barriers differed from our DFT code's by a mean 0.004 eV (0.6% of their mean size), and by at most 0.03."], "outcome": "The top is a saddle that was converged on DFT's forces, with a negative curvature along its mode. DFT relaxations from its two sides gave the structures before and after it. Those could stop at 0.05 eV/Å, so either may be a shelf and no true minimum.", "top_above_the_reactants_eV": {"rev-vdW-DF2": 0.49, "r²SCAN+rVV10": 0.78, "optB88-vdW": 0.49, "RPBE": 0.82, "range": "0.33 eV, 51% of their mean size (0.29 eV without RPBE)"}, "reaction_energy_eV": {"rev-vdW-DF2": -0.74, "r²SCAN+rVV10": -0.54, "optB88-vdW": -0.86, "RPBE": -0.94, "range": "0.40 eV, 52% of their mean size (0.32 eV without RPBE)", "signs": "agree"}, "rates": {"about": "By transition-state theory, at kT/h over the highest in free energy of the top and the two sides, with no tunnelling, diffusion or count of equivalent paths. Where two fragments meet, a constant is per site, and is to be multiplied by both coverages. The adsorbate's atoms vibrate harmonically on a rigid slab, with imaginary modes and those under 50 cm⁻¹ raised to that, which understates the entropy of what is loosely bound.", "°C": [200, 300, 400], "forward": {"rev-vdW-DF2_zero_point_change_to_the_top_eV": -0.01, "rev-vdW-DF2_prefactor_over_the_top_at_300_°C_per_s": "7.4e+12", "log10_rate_constant_per_s": {"rev-vdW-DF2": [7.7, 8.6, 9.3], "r²SCAN+rVV10": [4.6, 6.1, 7.1], "optB88-vdW": [7.7, 8.7, 9.3], "RPBE": [4.2, 5.7, 6.8], "range": [3.5, 3.0, 2.5], "range_without_RPBE": [3.1, 2.6, 2.2]}}, "backward": {"rev-vdW-DF2_zero_point_change_to_the_top_eV": -0.02, "rev-vdW-DF2_prefactor_over_the_top_at_300_°C_per_s": "6.8e+11", "log10_rate_constant_per_s": {"rev-vdW-DF2": [-1.2, 1.1, 2.7], "r²SCAN+rVV10": [-2.0, 0.4, 2.1], "optB88-vdW": [-2.4, 0.1, 1.9], "RPBE": [-6.8, -3.6, -1.3], "range": [5.6, 4.7, 4.0], "range_without_RPBE": [1.2, 1.0, 0.8]}}}, "in_rev-vdW-DF2": {"apart": {"Al(CH3)2Cl*": "Al to 3 Al and 1 Ta; C to 1 Al; Cl to 1 Al", "TaCl5*": "Ta to 4 Al and 1 Ta; Cl to 1 Al (×4)", "Al(CH3)2Cl2*": "Cl to 1 Al (×2)", "TaCl4*": "Ta to 4 Al and 1 Ta; Cl to 1 Al (×4)"}, "along_the_path": {"before": {"eV_against_the_top_on_the_structures_mesh": -0.31, "parting_Ta11–Cl13_Å": 2.48, "forming_Al1–Cl13_Å": 3.16, "bonded": "Al to 2 Al and 1 Ta; Cl to 1 Al (×5); Ta to 4 Al and 1 Ta"}, "top": {"eV_against_the_top_on_the_structures_mesh": 0.0, "parting_Ta11–Cl13_Å": 3.15, "forming_Al1–Cl13_Å": 3.0, "bonded": "Al to 4 Al and 1 Ta; Cl to 2 Al (×2); Ta to 4 Al and 1 Ta; Cl to 1 Al (×3)"}, "after": {"eV_against_the_top_on_the_structures_mesh": -1.04, "parting_Ta11–Cl13_Å": 5.68, "forming_Al1–Cl13_Å": 2.43, "bonded": "Al to 3 Al and 1 Ta; C to 1 Al; Cl to 1 Al (×6); Ta to 4 Al and 1 Ta"}}, "at_the_top": {"bonds_to_the_slab_Å": {"Al1–Ta(s)": [2.94], "Al1–Al(s)": [3.03, 3.07, 3.07, 3.13], "Cl10–Al(s)": [2.45, 2.51], "Ta11–Ta(s)": [2.86], "Ta11–Al(s)": [2.98, 3.02, 3.04, 3.05], "Cl12–Al(s)": [2.38], "Cl13–Al(s)": [2.39, 2.55], "Cl15–Al(s)": [2.29], "Cl16–Al(s)": [2.3]}, "own_bonds_Å": {"Al1–C2": 1.99, "Al1–C6": 1.99, "Al1–Cl10": 2.75, "Ta11–Cl12": 2.48, "Ta11–Cl14": 2.39, "Ta11–Cl15": 2.59, "Ta11–Cl16": 2.52}, "bader_charge_e": -2.88, "bader_charges_e": {"Al1": 1.73, "C2": -0.72, "C6": -0.71, "Cl10": -0.88, "Ta11": 1.35, "Cl12": -0.71, "Cl13": -0.84, "Cl14": -0.56, "Cl15": -0.76, "Cl16": -0.74}, "work_function_eV": {"clean": 4.01, "with_it": 4.82}, "d_band_centre_of_the_bonded_atoms_when_clean_eV": 0.47, "largest_move_of_a_slab_atom_Å": 0.13, "wavenumbers_cm-1": "51i 37 47 59 61 71 79 85 97 102 105 117 121 127 135 145 145 153 174 186 194 198 201 217 229 238 250 263 265 303 539 582 617 642 652 701 1169 1175 1386 1393 1396 1400 2903 2909 2967 2976 2994 3001", "structure_Å": "Al1 0.00 0.00 1.74; C2 1.29 -1.08 2.80; H3 1.67 -0.44 3.61; H4 0.82 -1.95 3.26; H5 2.17 -1.45 2.24; C6 -1.39 0.97 2.79; H7 -2.02 0.26 3.35; H8 -0.88 1.61 3.53; H9 -2.06 1.62 2.21; Cl10 1.68 2.15 2.03; Ta11 -0.52 -5.09 1.68; Cl12 -0.17 -7.43 2.40; Cl13 -1.94 -2.29 1.94; Cl14 -0.49 -4.23 3.92; Cl15 2.01 -5.08 2.25; Cl16 -2.91 -5.54 2.33; Ta(s) 0.00 -0.07 -1.20; Al(s) 0.27 2.50 0.06; Al(s) -0.21 -2.58 0.09; Al(s) 2.44 0.80 0.05; Al(s) -2.46 -0.92 0.04; Ta(s) -0.54 -5.12 -1.18; Al(s) -0.74 -7.68 0.10; Al(s) 1.92 -4.24 0.12; Al(s) -2.96 -5.97 0.07"}}, "notes": ["Whatever has over nine atoms other than H is in a wider cell than the rest. Each energy is taken against its own cell's clean slab.", "Past the top further bonds part, to give Al(CH3)2Cl* + TaCl4* + Cl*, so the path doesn't end at the equation's products, and any backward rate follows only from detailed balance."], "doubts": ["Some of these results are doubtful; see the notes after them."], "notes_on_the_results": {"doubts": ["TaCl4* had the program's warning on its electronic state: unconfirmed state."]}, "run_times": ["a search for a fragment's poses with the learned potential PET-MAD (122 atoms): 857 s on 16 vCPUs (Intel Xeon).", "a search for a step's saddles with the learned potential PET-MAD (128 atoms): 2,898 s on 16 vCPUs (Intel Xeon).", "rev-vdW-DF2 search for a saddle and its ends in our DFT code, with the learned potential PET-MAD choosing the steps (128 atoms): 2,908 s on 16 vCPUs (AMD EPYC).", "rev-vdW-DF2 relaxation of a slab in our DFT code (112 atoms): 74 s on 16 vCPUs (AMD EPYC).", "rev-vdW-DF2 single point on a slab in our DFT code, with a search for lower electronic states, 2 runs (112 atoms): 47 to 357 s each on 16 vCPUs (AMD EPYC, Intel Xeon).", "r²SCAN+rVV10 single point on a slab in our DFT code, with a search for lower electronic states, 2 runs (112 to 128 atoms): 154 to 297 s each on 16 vCPUs (AMD EPYC).", "optB88-vdW single point on a slab in our DFT code, with a search for lower electronic states, 2 runs (112 to 128 atoms): 84 to 138 s each on 16 vCPUs (AMD EPYC, Intel Xeon).", "RPBE single point on a slab in our DFT code, with a search for lower electronic states, 2 runs (112 to 128 atoms): 47 to 130 s each on 16 vCPUs (AMD EPYC, Intel Xeon).", "searches for saddles and their ends with a learned potential, and not DFT (128 atoms): 40 s on one shared H100.", "rev-vdW-DF2 single point on a slab in our DFT code, with a search for lower electronic states (128 atoms): 446 s on 32 vCPUs (Intel Xeon).", "rev-vdW-DF2 force constants of an adsorbate by finite differences in our DFT code, 3 runs (128 atoms): 2,010 to 4,049 s each on 16 vCPUs (Intel Xeon)."]}